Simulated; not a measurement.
{"formula": "Fe6NiPt12", "space_group": "R-3", "property": "magnetic ground state among collinear orders", "method": {"name": "r²SCAN", "program": "dft", "known_error": "On metals of V to Ni other than oxides and halides in our tests, it told rightly whether a magnet has a net moment or is an antiferromagnet in 82 of 96, made strong magnets' net moments 14% too large on average, and gave moments to 13 of 22 that have no magnetic order. Its competing phases and elements may have used any of our builds. Put on one zero, their energies agreed within 0.13 meV per atom in nine of ten, but about one magnetic run in fifty ended in another state."}, "notes": ["The moments are spins alone, and a site's is that within a sphere whose radius is about 0.4 of its atom's shortest bond.", "A label such as Pt1 counts that element's sites, in the structure's order.", "The values with spin–orbit coupling rest on a further run, with no atom moved and the spins started along c. All the others leave it out.", "Moments that are too large can reverse the polarisation's sign, as they do in iron.", "r²SCAN puts the magnetic metals Cr, Fe and Co too low in energy beside many of their compounds, so one that has been made can seem unstable, most of all where that element is among its competing phases.", "In our tests r²SCAN made most magnetic metals' net moments too large, a few by over half. A weak moment can be several times too large, and even a large one may not be real."], "caution": "Some of these results are doubtful; see the notes after them.", "values": {"magnetic_order": "ferromagnetic", "kind_of_order_is_decided_in_this_method": true, "net_moment_μB_per_formula_unit": 25.14, "magnetisation_T": 1.08, "site_moments_μB": {"Fe": 3.38, "Ni": 0.92, "Pt1": 0.39, "Pt2": 0.41}, "spin_polarisation_at_fermi_level_percent": -54, "with_spin_orbit": {"sizes_of_spin_moments_μB": {"Fe": 3.37, "Ni": 0.9, "Pt": 0.38}, "net_spin_moment_μB_per_formula_unit": 24.85}, "without_it_on_the_same_k_points": {"sizes_of_spin_moments_μB": {"Fe": 3.38, "Ni": 0.93, "Pt": 0.41}, "net_spin_moment_μB_per_formula_unit": 25.26}, "list_of_orders": [{"order": "parallel spins", "energy_meV_per_magnetic_atom": 0}, {"order": "spins opposed in 1/3 of the Fe–Fe pairs at 2.72 Å and 1/3 at 2.84 Å", "energy_meV_per_magnetic_atom": 77}, {"order": "spins opposed in 2/3 of the Fe–Fe pairs at 2.72 Å and none at 2.84 Å", "energy_meV_per_magnetic_atom": 78}, {"order": "spins opposed in 1/3 of the Fe–Fe pairs at 2.72 Å and none at 2.84 Å", "energy_meV_per_magnetic_atom": 83}, {"order": "spins opposed in all of the Fe–Fe pairs at 2.72 Å and all at 2.84 Å", "energy_meV_per_magnetic_atom": 108}]}, "structure": {"cell": {"a": 11.858, "c": 6.703}, "sites": [["Fe", "18f", 0.0293, 0.2765, 0.3383], ["Ni", "3a", 0, 0, 0], ["Pt", "18f", 0.0084, 0.14, 0.6641], ["Pt", "18f", 0.0672, 0.5612, 0.6704]], "relaxed_in": "r²SCAN", "starting_structure": "a calculated one from the Alexandria database"}, "ground_state": {"method": "r²SCAN", "program": "dft", "energy_above_hull_meV_per_atom": 55}, "notes_on_the_results": {"notes": ["By their coarse meshes of k-points, the list's energies can be several meV off.", "The polarisation is averaged over about 0.1 eV, and is negative since it favours the minority spin.", "This is the lowest state found from 12 collinear starts. The list's distances and energies, per Fe or Ni atom, are from rougher runs with fewer k-points, on the structure relaxed from parallel spins. With the two compared states relaxed and with the full k-points, the best other state lies 65 meV per Fe or Ni atom higher. The list leaves out further states, from +85 up."]}}